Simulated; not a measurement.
{"molecule": "La(NEtMe)2(OH)", "what": "The cross section and rate for the ionisation of bis(ethylmethylamido)(hydroxo)lanthanum by electrons, with its polarisability, in the gas", "formula": "C6H17LaN2O", "ligands": {"NEtMe": "ethylmethylamido", "OH": "hydroxo"}, "about": "Each species is calculated as one molecule in vacuum, in its lowest form found. Molecules are chosen to fill series, and some have never been made.", "note": "La(NEtMe)2(OH) has 1 further La–C contact at a bonding distance (3.23 Å).", "series": ["The ions of M(NEtMe)2(OH), in the gas", "The ions of La(OH)X2, in the gas", "The ions of La(NEtMe)2X, in the gas"], "method": {"structure": "The lowest form found of the neutral, a singlet, from starts that the learned potential OrbMol-v2 proposed. It was relaxed in ωB97X-D3(BJ), in PySCF.", "cross_section": "The binary-encounter-Bethe (BEB) model of Kim and Rudd (Phys. Rev. A 50, 3954), a formula with no fitted constant, on the binding and kinetic energies of Hartree–Fock orbitals from PySCF 2.15.1. Those are in def2-TZVP. The level with the largest share (78%) of the orbital that ωB97X-D3(BJ)'s ion lacks is moved to ωB97M-V's vertical ionisation energy, as is any that lies above that, and the others keep Hartree–Fock's energies, which are often too deep. The rates depend strongly on those levels, so they're rougher than the peak. It's the total over all the ions that a collision gives, but leaves out excitation followed by autoionisation. Orbitals of like energies are listed together. Atoms beyond Ne have that basis uncontracted, and SBKJC core potentials, after Huo and Kim (Chem. Phys. Lett. 319, 576). Ionisation from those cores is left out.", "on_G₀W₀'s_levels": "The same sum, on ωB97X-D3(BJ)'s orbitals in that basis, with their binding energies from PySCF's G₀W₀ (density-fitted, by analytic continuation), and with no level moved. Each estimates a band of the photoelectron spectrum, without spin–orbit coupling, though beyond about 20 eV a real band often breaks up into satellites. Levels that DFT puts deeper than 40 eV only keep DFT's energies, and are marked so. A level's make-up is Löwdin's, in the free atoms' orbitals.", "dipole_and_polarisability": "ωB97M-V without its VV10 term, in PySCF, with all electrons in x2c-TZVPPall and diffuse functions. The polarisability is the electronic part alone, from the dipole in small static fields."}, "checks_against_measurements": ["On 1 measured peak cross section of a transition metal's compound, BEB on Hartree–Fock's levels is off by 0.30 Å² (2.0%), but that is too few to judge. BEB on G₀W₀'s levels is off by 9.7%.", "The rates, and the cross sections away from the peak, aren't checked.", "On 23 measured first photoelectron bands of transition metals' compounds (mostly closed shells), G₀W₀ is off by a mean of 0.25 eV (2.6%) and at most 0.7 eV, which passes the limit of 5% that was set beforehand. Their deeper levels aren't checked.", "On 16 measured polarisabilities (of hydrides, halides, three metallocenes and OsO4), ωB97M-V is off by a mean of 0.31 Å³ (3.6%), which passes the limit of 6% that was set beforehand, as do its trends. It had no case like this one, so this counts as unchecked."], "vertical_ionisation_energy_eV": {"ωB97M-V": 7.11, "PBE0-D3(BJ)": 6.76, "r²SCAN-D4": 6.51, "B2GP-PLYP-D3(BJ)": 7.11}, "Hartree–Fock_orbitals_[binding_eV,kinetic_eV,electrons]": [[8.2, 38.8, 2, "moved to the ionisation energy"], [8.5, 37.6, 2], [10.6, 45.2, 2], [11.0, 42.9, 2], [12.0, 53.6, 4], [12.9, 36.0, 4], [13.0, 32.8, 2], [13.2, 28.8, 2], [13.9, 30.5, 2], [14.2, 30.9, 2], [15.0, 26.4, 4], [15.5, 42.4, 2], [15.6, 29.8, 2], [16.3, 33.2, 6], [16.8, 24.2, 4], [20.9, 37.3, 4], [23.6, 37.5, 4], [26.6, 31.2, 4], [27.0, 26.8, 2], [27.3, 32.0, 4], [31.6, 43.9, 4], [33.9, 68.3, 2], [47.7, 17.0, 2], [305.5, 436.0, 12], [421.4, 601.9, 4], [557.3, 794.4, 2]], "BEB_cross_section_Å²": {"8 eV": 0.232, "10 eV": 1.03, "12 eV": 2.05, "15 eV": 4.6, "20 eV": 10.4, "30 eV": 19.0, "50 eV": 26.6, "70 eV": 28.3, "100 eV": 27.7, "200 eV": 22.1, "500 eV": 13.0, "1000 eV": 7.89}, "its_peak": {"eV": 76, "Å²": 28.4}, "BEB_rate_coefficient_for_Maxwellian_electrons_m³_per_s": {"kT = 2 eV": {"value": 1.3e-15, "with_the_methods'_highest_and_lowest_ionisation_energies": [1.3e-15, 1.7e-15]}, "kT = 3 eV": {"value": 7.6e-15, "with_the_methods'_highest_and_lowest_ionisation_energies": [7.6e-15, 8.9e-15]}, "kT = 5 eV": {"value": 4.1e-14, "with_the_methods'_highest_and_lowest_ionisation_energies": [4.1e-14, 4.5e-14]}, "kT = 10 eV": {"value": 2e-13, "with_the_methods'_highest_and_lowest_ionisation_energies": [2e-13, 2.1e-13]}}, "on_G₀W₀'s_levels": {"G₀W₀_levels_[binding_eV,kinetic_eV,electrons,make-up]": [[7.3, 39.6, 2, "71% N 2p"], [7.6, 38.2, 2, "66% N 2p"], [9.4, 49.3, 2, "39% N 2p, 25% O 2p"], [9.8, 45.6, 2, "45% N 2p"], [10.4, 52.1, 4, "72% O 2p"], [12.0, 37.8, 4, "62% C 2p, 22% H 1s"], [12.3, 30.3, 4, "52% C 2p, 42% H 1s"], [13.2, 31.3, 4, "53% C 2p, 36% H 1s"], [14.1, 27.3, 4, "57% C 2p, 33% H 1s"], [14.2, 49.0, 2, "47% O 2p"], [14.4, 30.1, 2, "60% C 2p, 21% H 1s"], [15.1, 32.0, 6, "51% C 2p, 21% H 1s"], [15.5, 24.5, 4, "60% C 2p, 26% H 1s"], [18.6, 38.2, 4, "31% C 2p, 30% H 1s"], [20.9, 38.7, 4, "38% C 2s, 33% H 1s"], [23.5, 37.5, 4, "48% C 2s, 25% H 1s"], [24.3, 31.3, 4, "67% La 5p"], [24.8, 24.8, 2, "95% La 5p"], [26.6, 45.6, 2, "35% N 2s, 28% C 2s"], [26.9, 40.9, 2, "36% N 2s, 24% C 2s"], [28.9, 63.8, 2, "64% O 2s"], [43.0, 17.2, 2, "96% La 5s", "DFT's"], [279.6, 435.5, 12, "99% C 1s", "DFT's"], [390.4, 601.4, 4, "100% N 1s", "DFT's"], [521.1, 793.9, 2, "100% O 1s", "DFT's"]], "BEB_cross_section_Å²": {"8 eV": 0.26, "10 eV": 1.3, "12 eV": 2.9, "15 eV": 6.41, "20 eV": 13.4, "30 eV": 23.2, "50 eV": 31.1, "70 eV": 32.7, "100 eV": 31.6, "200 eV": 24.9, "500 eV": 14.5, "1000 eV": 8.78}, "its_peak": {"eV": 72, "Å²": 32.7}, "BEB_rate_coefficient_for_Maxwellian_electrons_m³_per_s": {"kT = 2 eV": 1.7e-15, "kT = 3 eV": 1e-14, "kT = 5 eV": 5.3e-14, "kT = 10 eV": 2.4e-13}, "agreement": "Its first level, at 7.30 eV, is 3% above ωB97M-V's vertical ionisation energy. Its peak is 15% above that on Hartree–Fock's levels, and its rate at kT = 3 eV is 33% above theirs."}, "in_ωB97M-V": {"dipole_moment_D": 2.02, "mean_polarisability_Å³": 22.1}, "atoms_in_ωB97X-D3(BJ)_Å": "La 0.000 0.000 0.000; C 0.910 -3.501 0.064; C -0.597 -3.413 0.280; N -1.036 -2.038 0.259; C -2.457 -1.891 0.476; H 1.454 -2.957 0.855; H 1.198 -3.057 -0.904; H 1.262 -4.544 0.073; H -0.857 -3.900 1.245; H -1.115 -4.011 -0.502; H -3.069 -2.419 -0.286; H -2.793 -2.257 1.469; H -2.751 -0.821 0.424; C 0.497 3.191 0.048; C -0.538 3.041 1.162; N -0.997 1.674 1.267; C -2.020 1.528 2.279; H 0.069 2.907 -0.933; H 0.841 4.232 -0.051; H 1.393 2.571 0.229; H -0.090 3.399 2.115; H -1.386 3.731 0.955; H -2.339 0.474 2.366; H -1.670 1.840 3.286; H -2.929 2.129 2.060; O 2.167 0.039 -0.379; H 3.111 0.160 -0.472", "run_times": ["ωB97X-D3(BJ) relaxations of a neutral species, with its vibrations, and its single points in four functionals and with spin–orbit coupling, and its ions at that structure, its Hartree–Fock orbitals and its dipole in small fields, in PySCF (27 atoms): 1,443 s on 16 vCPUs (AMD EPYC).", "ωB97X-D3(BJ) single points of a neutral and its cation, with the neutral's Hartree–Fock orbitals and G0W0 levels, in PySCF (27 atoms): 216 s on 16 vCPUs (Intel Xeon)."]}